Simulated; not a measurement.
{"formula": "Ag2PO3F", "space_group": "C2/c", "property": "band gap", "method": {"name": "HSE06, without phonons or spin–orbit coupling, but for the values that name the coupling", "program": "dft", "known_error": "In our tests on 80 compounds of Cu or Ag, HSE06 missed the measured gap by 0.35 eV on average, and was usually too narrow."}, "notes": ["Coordinates of k are in the reciprocal axes of the conventional cell."], "structure": {"cell": {"a": 9.35, "b": 5.446, "c": 14.825, "beta": 84.83}, "sites": [["Ag", "4a", 0, 0, 0], ["Ag", "4e", 0, 0.0336, 0.25], ["Ag", "8f", 0.1255, 0.4466, 0.6768], ["P", "8f", 0.1947, 0.4506, 0.883], ["O", "8f", 0.0802, 0.2547, 0.8751], ["O", "8f", 0.1539, 0.1491, 0.1146], ["O", "8f", 0.1839, 0.3364, 0.3176], ["F", "8f", 0.1571, 0.4339, 0.4805]], "relaxed_in": "r²SCAN", "starting_structure": "a measured one from the Crystallography Open Database"}, "values": {"band_gap_eV": 2.67, "gap_type": "indirect, but nearly direct", "valence_top_at": "zone-boundary point k = (1, 0, 0)", "conduction_bottom_at": "Γ", "least_direct_gap_eV": 2.7, "least_direct_gap_at": "Γ", "band_gap_with_spin_orbit_eV": 2.64}, "ground_state": {"method": "r²SCAN", "program": "dft", "energy_above_hull_meV_per_atom": 4, "band_gap_eV": 1.39, "magnetic_order": "none"}, "notes_on_the_results": {"notes": ["The gap with spin–orbit coupling is HSE06's, less the 0.03 eV that the coupling takes from the gap in r²SCAN on this structure."]}, "run_times": {"this_property": ["HSE06 single point with band energies (28 atoms, 42 k-points, bands at 2 k-points): 70 s on 16 vCPUs (AMD EPYC).", "r²SCAN+SOC single point with band energies (28 atoms, 24 k-points, with a search for the band edges over many further k-points): 20 s on 16 vCPUs (AMD EPYC).", "Together these used 24 vCPU-minutes.", "Of these, the runs added for a study of the band edges with spin–orbit coupling (methods run: r²SCAN+SOC) used 5.3 vCPU-minutes.", "A calculation may also rest on runs that weren't added for it."]}}